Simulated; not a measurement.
{"material": "amorphous SiO₂/largely crystalline HfO₂ with an oxide layer of 75% Th and 25% Mo", "family": "dipole layers between amorphous silica and largely crystalline hafnia", "design": {"dopant": "Mo", "codopant": "Th", "share": 75}, "added_cations_1e14_per_cm2": {"Mo": 1.81, "Th": 5.44}, "method": "Learned potentials made this structure. NEP89 quenched the two films, and PET-MAD relaxed them, and then, with every mass set to 25 u, melted the middle of the stack at 5000 K, held it at 3200 K for 4.5 ps, cooled it to 1400 K in 9 ps and then to 100 K, and relaxed it. r²SCAN at 500 eV (PAW, Γ point, dipole correction) then relaxed it for up to 12 steps, towards 0.12 eV/Å. Atoms tagged 0 stayed where the potentials put them, and those tagged 2 moved as one body. The undoped stacks' and crystalline oxides' values were calculated beforehand in the DFT code, with the same PAW files. A threshold shift is the vacuum step of a blank, which is the same stack with a layer of HfO₂, less this stack's.", "check_against_measurements": "This method missed its check: for six elements, differences between mean shifts were 0.32 V off, where 0.25 was allowed and predicting no change gives 0.44. That supports a large change's direction, and not its size. The other quantities are unchecked. No measured shift was compared for Mo. No measured shift was compared for Th.", "limits": "There is no silicon channel, gate metal or fixed charge, and the layer was put at the interface by hand. The potentials have no explicit long-range electrostatics. PET-MAD's energies favour large dipoles more than r²SCAN's do, so it probably exaggerates differences between layers. The slab's free faces can set its gap. The melt's height is fixed by an assumed volume for each oxide, which the added thickness mostly repeats.", "note": "This is one small glass. Its step scatters from glass to glass by 0.6 to 1.2 V, depending on the layer, so only the mean of many is a prediction. A state's shares are as the DFT code divides it among the atoms, and another division would give other shares.", "zero_of_the_shifts": "The blank only adds HfO₂ to HfO₂, which should shift nothing, yet its vacuum step lies 0.26 ± 0.05 V from that of the stack with no layer, for an unknown cause. So the zero of these shifts is unsure by about that much, and those from the blank were mostly more negative than the measured ones.", "threshold_shift_of_all_cells_V": {"mean": -0.302, "standard_error": 0.068, "cells": 125, "mean_from_the_stack_with_no_layer": -0.033}, "r2SCAN": {"vacuum_step_hafnia_less_silica_eV": -1.747, "slab_gap_eV": 2.707, "highest_filled_state_shares": {"Si": 0.03, "O": 0.95, "Hf": 0.0, "Th": 0.02, "Mo": 0.0}, "lowest_empty_state_shares": {"Si": 0.02, "O": 0.37, "Hf": 0.0, "Th": 0.03, "Mo": 0.58}, "threshold_shift_V": 0.22, "largest_force_left_eV_per_angstrom": 0.298, "dopants": {"Mo": {"effective_coordination_number": 4.35, "oxygen_bond_angstrom": 1.801, "share_of_its_oxygens_on_Si": 0.33, "share_of_its_oxygens_on_Hf": 0.11}, "Th": {"effective_coordination_number": 5.68, "oxygen_bond_angstrom": 2.336, "share_of_its_oxygens_on_Si": 0.35, "share_of_its_oxygens_on_Hf": 0.45}}, "Si_O_Si_bridges": 42, "oxygens_on_one_Si": 12, "O_O_bonds": 0}, "structure_from_the_learned_potentials": {"cell_angstrom": [10.5, 10.5, 30.0], "elements": "Si Si O O Si O Si O Si Si O O O O O O Si O O Si O O Si O O O O O Si O O O O Si O O Si Si O O Si O Si Si O O Si Si O O O O O O Si O O O O O O O Si O O Si O Si Si O O Si O O O Hf Hf O Hf Hf O Hf Hf O O O O O O Hf O O O O O O O O O Hf Hf O O O Hf Hf O O O Hf O O O O Hf O Hf O O Hf Hf O Hf Hf Hf Hf O O O O O Hf O Hf O O O O O Hf O O O Hf Th O Th Th Th O O O O Mo O O O O O O O Th O Mo O O Th O O O", "tags": "10101111000111100010000110110000000110011110001110101001110001100001000111221222111212212211122122212112111212222121112212112121112222112121112211111111111111111111111111", "positions_angstrom": [[0.758, 4.195, 11.835], [3.743, 7.962, 6.157], [2.478, 2.386, 17.451], [6.683, 7.696, 8.052], [9.046, 6.463, 11.892], [1.203, 7.74, 9.515], [4.563, 8.561, 13.768], [2.723, 5.63, 9.215], [7.82, 4.75, 7.21], [2.595, 2.684, 7.486], [5.491, 1.182, 6.323], [9.827, 8.385, 16.924], [4.269, 9.853, 12.84], [2.608, 1.452, 12.749], [6.466, 10.051, 10.51], [7.615, 5.301, 8.728], [2.109, 6.927, 8.466], [10.08, 1.79, 8.323], [6.108, 6.883, 10.442], [6.416, 6.373, 8.936], [4.412, 10.348, 8.285], [3.906, 3.559, 7.806], [4.159, 0.345, 6.749], [5.962, 7.92, 13.0], [3.283, 9.198, 20.877], [9.396, 4.462, 7.047], [1.968, 9.802, 11.512], [4.169, 0.78, 10.659], [6.806, 7.455, 6.44], [1.114, 6.364, 7.334], [6.284, 1.548, 8.82], [2.072, 2.208, 8.923], [2.573, 7.153, 5.305], [4.028, 4.717, 8.926], [5.128, 5.672, 8.274], [0.379, 3.69, 10.316], [10.1, 8.024, 9.563], [6.64, 1.864, 7.254], [7.368, 5.939, 6.185], [2.365, 4.559, 11.963], [0.421, 10.305, 11.431], [10.265, 5.43, 12.217], [10.381, 6.93, 16.475], [9.496, 8.738, 6.512], [3.752, 9.564, 5.857], [1.523, 3.654, 6.813], [3.275, 0.222, 11.89], [0.576, 2.264, 9.524], [4.429, 4.08, 10.348], [0.493, 5.216, 5.117], [7.563, 5.79, 12.216], [6.892, 3.44, 6.977], [8.125, 10.144, 14.823], [9.544, 8.254, 8.073], [1.056, 6.641, 5.742], [9.265, 6.856, 10.306], [9.946, 9.362, 10.485], [0.443, 1.217, 10.695], [3.296, 7.754, 7.721], [2.926, 1.389, 6.596], [8.011, 1.134, 6.857], [10.058, 10.493, 12.769], [3.974, 4.401, 11.868], [10.473, 7.84, 5.56], [5.292, 7.533, 5.824], [9.605, 1.288, 6.829], [10.063, 10.273, 6.447], [5.393, 0.359, 9.591], [0.107, 3.94, 6.109], [7.954, 8.522, 5.97], [10.096, 2.412, 5.72], [6.127, 6.55, 12.032], [3.258, 2.251, 20.903], [8.484, 5.66, 21.028], [1.928, 3.984, 23.066], [8.648, 0.483, 24.448], [7.05, 5.79, 19.594], [4.646, 7.489, 22.873], [3.401, 0.485, 24.458], [6.062, 2.235, 23.347], [8.319, 0.026, 18.77], [9.615, 7.496, 20.792], [1.837, 2.156, 19.452], [9.899, 3.987, 22.862], [0.528, 2.218, 21.177], [9.898, 0.486, 22.866], [4.697, 2.238, 24.824], [5.684, 0.127, 19.091], [4.647, 0.489, 22.87], [0.815, 5.735, 23.348], [0.528, 7.588, 19.413], [4.643, 9.026, 15.362], [8.526, 2.116, 17.108], [9.896, 7.486, 22.863], [1.927, 7.487, 23.068], [5.799, 9.234, 21.237], [9.945, 2.238, 24.822], [7.505, 9.236, 24.872], [7.504, 5.731, 24.877], [7.052, 9.11, 19.609], [6.062, 9.235, 23.35], [2.382, 9.188, 17.353], [9.237, 5.786, 16.257], [2.254, 2.236, 24.883], [4.354, 7.442, 20.74], [9.707, 0.43, 20.679], [3.229, 5.744, 21.042], [2.256, 9.236, 24.882], [0.557, 9.332, 21.193], [3.4, 7.485, 24.459], [7.177, 0.485, 23.056], [4.647, 3.993, 22.872], [1.927, 0.485, 23.069], [0.089, 2.11, 15.446], [0.814, 2.235, 23.351], [5.755, 2.235, 21.06], [1.696, 5.848, 19.493], [3.012, 7.351, 19.108], [9.946, 9.232, 24.822], [8.651, 7.482, 24.449], [9.605, 3.915, 20.722], [7.504, 2.233, 24.871], [4.023, 3.77, 17.51], [1.872, 9.196, 19.388], [0.813, 9.234, 23.351], [4.459, 0.474, 20.732], [7.177, 3.985, 23.057], [0.524, 3.056, 12.978], [8.235, 7.428, 19.236], [3.092, 0.487, 19.143], [7.174, 7.483, 23.064], [3.4, 3.985, 24.458], [9.946, 5.733, 24.819], [8.65, 3.983, 24.447], [0.498, 5.654, 21.134], [8.55, 2.165, 20.6], [4.697, 5.736, 24.834], [5.227, 2.202, 17.328], [2.254, 5.736, 24.878], [4.371, 4.016, 20.806], [5.759, 7.448, 19.258], [5.795, 5.691, 21.215], [4.699, 9.238, 24.828], [6.06, 5.733, 23.355], [3.764, 0.386, 16.713], [5.522, 4.258, 19.039], [9.429, 0.009, 16.356], [7.011, 2.123, 18.824], [7.899, 9.795, 12.474], [2.092, 0.533, 15.138], [0.894, 7.165, 15.245], [6.744, 3.479, 14.855], [8.292, 4.258, 18.87], [5.9, 2.398, 13.843], [0.538, 0.495, 19.113], [2.939, 4.126, 19.202], [8.934, 7.86, 12.678], [0.954, 5.967, 17.468], [0.39, 3.786, 19.101], [4.819, 5.684, 12.372], [2.581, 3.276, 14.908], [2.943, 7.25, 16.018], [4.013, 5.386, 16.486], [1.58, 2.074, 14.25], [4.626, 3.218, 12.78], [3.431, 7.443, 13.869], [9.879, 3.854, 16.968], [4.995, 1.302, 14.867], [7.044, 1.484, 12.853], [8.502, 9.259, 21.03]]}, "structure_after_r2SCAN": {"cell_angstrom": [10.5, 10.5, 30.0], "elements": "Si Si O O Si O Si O Si Si O O O O O O Si O O Si O O Si O O O O O Si O O O O Si O O Si Si O O Si O Si Si O O Si Si O O O O O O Si O O O O O O O Si O O Si O Si Si O O Si O O O Hf Hf O Hf Hf O Hf Hf O O O O O O Hf O O O O O O O O O Hf Hf O O O Hf Hf O O O Hf O O O O Hf O Hf O O Hf Hf O Hf Hf Hf Hf O O O O O Hf O Hf O O O O O Hf O O O Hf Th O Th Th Th O O O O Mo O O O O O O O Th O Mo O O Th O O O", "tags": "10101111000111100010000110110000000110011110001110101001110001100001000111221222111212212211122122212112111212222121112212112121112222112121112211111111111111111111111111", "positions_angstrom": [[0.826, 4.214, 11.742], [3.743, 7.962, 6.157], [2.033, 1.754, 16.892], [6.683, 7.696, 8.052], [9.106, 6.434, 11.858], [1.202, 7.75, 9.505], [4.427, 8.327, 13.49], [2.727, 5.632, 9.219], [7.82, 4.75, 7.21], [2.595, 2.684, 7.486], [5.491, 1.182, 6.323], [9.471, 8.04, 16.356], [4.175, 9.681, 12.641], [2.547, 1.372, 12.54], [6.428, 9.953, 10.396], [7.615, 5.301, 8.728], [2.109, 6.927, 8.466], [10.08, 1.79, 8.323], [6.112, 6.829, 10.448], [6.416, 6.373, 8.936], [4.412, 10.348, 8.285], [3.906, 3.559, 7.806], [4.159, 0.345, 6.749], [5.935, 7.804, 12.903], [2.673, 8.638, 20.218], [9.396, 4.462, 7.047], [1.944, 9.765, 11.278], [4.208, 0.8, 10.612], [6.806, 7.455, 6.44], [1.114, 6.364, 7.334], [6.284, 1.548, 8.82], [2.072, 2.208, 8.923], [2.573, 7.153, 5.305], [4.028, 4.717, 8.926], [5.128, 5.672, 8.274], [0.43, 3.726, 10.234], [10.104, 8.02, 9.553], [6.64, 1.864, 7.254], [7.368, 5.939, 6.185], [2.434, 4.517, 11.965], [0.412, 10.299, 11.384], [10.368, 5.453, 12.139], [9.933, 6.596, 15.778], [9.496, 8.738, 6.512], [3.752, 9.564, 5.857], [1.523, 3.654, 6.813], [3.249, 0.139, 11.724], [0.574, 2.269, 9.508], [4.447, 4.033, 10.325], [0.493, 5.216, 5.117], [7.651, 5.7, 12.153], [6.892, 3.44, 6.977], [7.945, 9.997, 14.462], [9.544, 8.254, 8.073], [1.056, 6.641, 5.742], [9.269, 6.844, 10.269], [9.895, 9.353, 10.482], [0.362, 1.225, 10.671], [3.296, 7.754, 7.721], [2.926, 1.389, 6.596], [8.011, 1.134, 6.857], [10.167, 10.479, 12.793], [4.036, 4.275, 11.866], [10.473, 7.84, 5.56], [5.292, 7.533, 5.824], [9.605, 1.288, 6.829], [10.063, 10.273, 6.447], [5.393, 0.351, 9.543], [0.107, 3.94, 6.109], [7.954, 8.522, 5.97], [10.096, 2.412, 5.72], [6.198, 6.419, 12.01], [2.656, 1.771, 20.217], [7.86, 5.13, 20.312], [1.318, 3.443, 22.348], [8.038, -0.058, 23.73], [6.406, 5.276, 18.887], [4.037, 6.948, 22.154], [2.791, -0.056, 23.739], [5.452, 1.694, 22.629], [7.715, -0.427, 18.342], [8.985, 6.943, 20.088], [1.227, 1.674, 18.773], [9.289, 3.447, 22.143], [-0.079, 1.681, 20.465], [9.288, -0.055, 22.147], [4.087, 1.698, 24.106], [5.038, -0.407, 18.303], [4.037, -0.052, 22.151], [0.205, 5.194, 22.629], [-0.076, 7.04, 18.753], [4.378, 8.658, 15.106], [8.318, 1.51, 16.692], [9.286, 6.946, 22.144], [1.318, 6.946, 22.349], [5.194, 8.733, 20.516], [9.336, 1.697, 24.103], [6.896, 8.695, 24.153], [6.895, 5.19, 24.158], [6.466, 8.582, 18.928], [5.452, 8.694, 22.631], [1.829, 8.792, 16.705], [8.709, 5.599, 15.428], [1.645, 1.695, 24.165], [3.73, 6.909, 20.022], [9.07, -0.103, 19.958], [2.61, 5.222, 20.324], [1.646, 8.695, 24.164], [-0.054, 8.84, 20.464], [2.79, 6.945, 23.741], [6.567, -0.056, 22.338], [4.037, 3.452, 22.154], [1.317, -0.055, 22.351], [-0.146, 1.982, 15.046], [0.205, 1.694, 22.633], [5.165, 1.66, 20.328], [1.073, 5.307, 18.769], [2.398, 6.846, 18.38], [9.337, 8.691, 24.104], [8.041, 6.941, 23.73], [9.024, 3.414, 20.008], [6.894, 1.692, 24.152], [3.44, 3.326, 16.777], [1.266, 8.655, 18.728], [0.204, 8.694, 22.632], [3.866, -0.043, 20.049], [6.568, 3.445, 22.339], [0.491, 3.042, 12.813], [7.62, 6.914, 18.524], [2.454, -0.056, 18.58], [6.564, 6.942, 22.346], [2.79, 3.444, 23.74], [9.336, 5.192, 24.1], [8.04, 3.442, 23.728], [-0.105, 5.113, 20.442], [7.954, 1.696, 19.951], [4.087, 5.195, 24.115], [4.726, 1.818, 16.689], [1.644, 5.195, 24.16], [3.765, 3.509, 20.081], [5.135, 6.932, 18.552], [5.182, 5.184, 20.522], [4.089, 8.697, 24.11], [5.45, 5.192, 22.637], [3.409, -0.077, 16.328], [4.946, 3.762, 18.385], [9.555, -0.295, 15.803], [6.51, 1.6, 18.148], [7.857, 9.701, 12.295], [1.699, 0.197, 14.685], [0.523, 6.886, 14.621], [6.898, 3.16, 14.849], [7.655, 3.774, 18.132], [6.014, 2.194, 13.66], [-0.081, -0.02, 18.345], [2.346, 3.629, 18.475], [8.956, 7.808, 12.654], [0.396, 5.512, 16.736], [-0.198, 3.347, 18.389], [4.98, 5.466, 12.413], [2.562, 2.917, 14.75], [2.533, 6.875, 15.468], [3.658, 5.08, 16.017], [1.406, 1.857, 13.984], [4.621, 3.047, 12.778], [3.287, 7.226, 13.379], [9.052, 3.57, 16.198], [5.247, 0.87, 14.437], [7.141, 1.517, 12.514], [7.885, 8.672, 20.399]]}, "run_times": ["melt and quench of 2 cells with the learned potential PET-MAD, 64 runs (170 atoms): 2,316 to 6,025 s each on 4 vCPUs (AMD EPYC, Intel Xeon).", "r²SCAN relaxation, 127 runs (170 atoms): 137 to 1,621 s each on 16 vCPUs (AMD EPYC, Intel Xeon).", "HSE06 single point, 4 runs (170 atoms): 528 to 2,302 s each on 16 vCPUs (AMD EPYC, Intel Xeon)."]}